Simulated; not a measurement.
{"formula": "KGaSnTe3", "space_group": "Cmcm", "property": "Bader charges", "method": {"name": "r²SCAN+rVV10, with Bader's analysis of the density", "program": "our DFT code", "known_error": "In our tests on over 100 crystals, our DFT code's and VASP's mean charges of an element differed by 0.01 e in the median, and by about 0.3 e at most, in perchlorates, where our DFT code's match a calculation with all the electrons."}, "notes": ["A Bader charge is not an oxidation state: in a salt it's usually smaller, and in an alloy it also counts how the atoms share the space.", "Our own script averages the atoms' charges, and gives any maximum of the density on a bond between two like atoms of a non-metal or metalloid to those atoms.", "Electrons between the atoms, as in an electride, count as an atom's unless the density has a maximum there.", "The values leave out spin–orbit coupling."], "structure": {"cell": {"a": 4.433, "b": 15.285, "c": 11.834}, "sites": [["K", "4c", 0, 0.2563, 0.25], ["Ga", "4c", 0, 0.5461, 0.25], ["Sn", "4a", 0, 0, 0], ["Te", "4c", 0, 0.9393, 0.25], ["Te", "8f", 0, 0.362, 0.5649]], "relaxed_in": "r²SCAN+rVV10", "starting_structure": "a calculated one from the Open Quantum Materials Database"}, "values": {"mean_charges_e": {"K": 0.81, "Ga": 0.62, "Sn": 0.75, "Te": -0.73}, "mean_basin_volumes_Å3": {"K": 22.8, "Ga": 17.9, "Sn": 24.2, "Te": 45.2}}, "ground_state": {"method": "r²SCAN+rVV10", "program": "our DFT code", "energy_above_hull_meV_per_atom": 33, "magnetic_order": "none"}, "run_times": {"this_property": ["Our DFT code, r²SCAN+rVV10 single point with Bader charges (12 atoms, 288 k-points): 29 s on 16 vCPUs (Intel Xeon)."]}}